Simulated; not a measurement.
{"formula": "RbSrPO4", "space_group": "Pnma", "property": "orbital make-up of the electronic states", "method": {"name": "r²SCAN, with Löwdin's projections of the states", "program": "our DFT code", "known_error": "In our tests on 61 crystals, our DFT code and VASP agreed within 0.05 eV on a centre and 1 point on a share nine times in ten, but another choice of orbitals often changes a share by 10 to 60% of itself, and typically moves a centre by 0.1 eV, or by 0.3 for an early metal's d and 0.7 for a metal's p."}, "notes": ["Our DFT code projects the states on free atoms' orbitals, made orthogonal by Löwdin's method, and our own script averages over energy, so counts and shares are approximate.", "A shell's centre is the mean energy of the middle 80% of its filled states, over all its element's atoms, and its marks are the means around their 10% and 90% points. Its count includes its share of the bonds, so a formally empty shell has one too.", "What a shell has below the lowest energy that is counted, as in the 2s bands of N, O and F, is left out, so its count can be short.", "Energies are from the valence-band top, and states are counted down to −12 eV, or −17 for Rb 4p. A shell may have gaps between its marks, so its centre is a mean and needn't be a level. Weight in a distant band can pull a mark far out, and the centre too.", "The shares of the highest filled and the lowest empty state are means over any states that are degenerate with them. Those within 0.3 eV can differ, since a flatter band nearby can outweigh that state.", "The empty d shell of Sr is projected on for the shares, and not for the counts.", "The d shell of Sr is wide enough to take in part of the neighbours' states, so its weight in the filled states can be too high.", "These states are calculated without spin–orbit coupling, which would split Rb 4p.", "The remaining notes are on the crystal's structure and ground state.", "The gap in r²SCAN is typically 20 to 30% too narrow, by our tests."], "caution": "Some of these results are doubtful; see the notes after them.", "structure": {"cell": {"a": 7.519, "b": 5.612, "c": 9.753}, "sites": [["Rb", "4c", 0.1499, 0.25, 0.0862], ["Sr", "4c", -0.0002, 0.25, 0.6947], ["P", "4c", 0.2233, 0.25, 0.4164], ["O", "4c", 0.0187, 0.25, 0.4238], ["O", "4c", 0.2989, 0.25, 0.5647], ["O", "8d", 0.2139, 0.5232, 0.8397]], "relaxed_in": "r²SCAN", "starting_structure": "a calculated one from the Materials Cloud three-dimensional crystals database, as copied in the data set Massive Atomic Diversity"}, "values": {"filled_shells": {"Rb 4p": {"electrons_per_atom": 6.0, "centre_eV": -8.56, "lower_mark_eV": -8.7, "upper_mark_eV": -7.7}, "P 3p": {"electrons_per_atom": 1.1, "centre_eV": -4.48, "lower_mark_eV": -5.2, "upper_mark_eV": -3.1}, "O 2p": {"electrons_per_atom": 5.1, "centre_eV": -2.17, "lower_mark_eV": -5.2, "upper_mark_eV": -0.3}}, "shares_within_0.3_eV_of_the_valence_band_top_percent": {"O 2p": 97, "Sr 4d": 1, "the rest": 1}, "shares_within_0.3_eV_of_the_conduction_band_bottom_percent": {"Sr 4d": 11, "O 2p": 2, "P 3p": 1, "the rest": 86}, "shares_of_the_highest_filled_state_percent": {"O 2p": 98, "Sr 4d": 1, "the rest": 1}, "shares_of_the_lowest_empty_state_percent": {"Sr 4d": 10, "P 3p": 1, "O 2p": 1, "the rest": 89}}, "ground_state": {"method": "r²SCAN", "program": "our DFT code", "energy_above_hull_meV_per_atom": 0, "magnetic_order": "none"}, "notes_on_the_results": {"notes": ["The highest energy at which Rb 4p holds most of the states is −8.35 eV, and the next band begins 1.20 eV above that.", "The rest of the states lies in shells that aren't named, such as most elements' outer s, or in no orbital, as between the atoms. At the conduction-band bottom it is so large that the named shells are a poor description. Most metals' empty p shells aren't projected on, so their neighbours' counts and shares take in part of that weight.", "The remaining notes are on the crystal's structure and ground state.", "Learned potentials relaxed some other structures of this formula and put them higher, and DFT didn't calculate them, so one may still be lower."]}, "run_times": {"this_property": ["Our DFT code, r²SCAN single point with density of states, 2 runs (28 atoms, 60 k-points, 480-point k-mesh for the density of states): 37 to 48 s each on 16 vCPUs (AMD EPYC).", "Of these, the runs added for the analysis of the shells (methods run: r²SCAN) used 9.9 vCPU-minutes.", "Of these, the runs added for the analysis of the band edges (methods run: r²SCAN) used 13 vCPU-minutes.", "A calculation may also rest on runs that weren't added for it."]}}